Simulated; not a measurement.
{"formula": "Bi4Ge3O12", "space_group": "I-43d", "property": "the electronic and static permittivities, Born charges and optical vibrations at Γ", "method": {"name": "the dielectric response, starting from the crystal as relaxed in PBE", "program": "our DFT code", "run_in": "PBE", "as_run": ["Our DFT code calculated the response to a field and the vibrations at Γ by perturbation theory in PBE, for the relaxed crystal."], "by_quantity": ["birefringence: PBE, of the electrons alone, at long wavelengths; in size", "refractive index: PBE, of the electrons alone, at long wavelengths"], "in_general": "Perturbation theory gives the electronic permittivity and, except in most magnets, the Born charges. Where it can't take the ground state's functional, another stands in. Harmonic vibrations give the ions' part. Against measurements, r²SCAN's electronic permittivity was typically 5% off (HSE06's 2%), at worst 31% high or 66% low, and the top frequency 3%. Across 120 crystals, r²SCAN's static permittivity was typically 4% off below 20, and 21% above. Our DFT code gives the electrons' response and force constants. A repeat uses VASP. Our own scripts take slopes where runs give only forces or Berry phases, impose symmetry and sum rules, find the modes, and apply Gonze and Lee's formulas."}, "notes": ["Our DFT code calculated the response to a field and the vibrations at Γ by perturbation theory in PBE, for the relaxed crystal."], "values": {"electronic_permittivity": 4.53, "static_permittivity": 16.5, "refractive_index": 2.128, "birefringence": 0, "lowest_optical_vibration_at_Γ_in_cm⁻¹": 44, "highest_vibration_at_Γ_without_the_longitudinal_shift_in_cm⁻¹": 762, "highest_vibration_at_Γ_with_the_longitudinal_shift_in_cm⁻¹": 762}, "structure": {"cell": {"a": 10.706}, "sites": [["Bi", "16c", 0.0888, 0.0888, 0.0888], ["Ge", "12a", 0.375, 0, 0.25], ["O", "48e", 0.0401, 0.1243, 0.6798]], "relaxed_in": "PBE", "starting_structure": "a measured one from the Crystallography Open Database"}, "notes_on_the_results": {"notes": ["Electronic permittivity ε∞, with the ions held: 4.53. Well below the gap and above the vibrations, the mean gives a refractive index of 2.128.", "Born charges in e, as means over directions: Bi +4.23 (principal values +3.41, +4.64 and +4.64), Ge +3.72, O −2.34 (principal values −3.57, −2.38 and −1.07).", "Static permittivity, with the ions free and the cell held: 16.5. Of the 12.0 that the ions add to the mean, 4.96 comes from the vibration at 138 cm⁻¹ (kinetic energy 42% O, 30% Ge and 27% Bi), 1.89 from that at 345 cm⁻¹ (72% O and 27% Ge) and 1.67 from that at 172 cm⁻¹ (68% O and 27% Ge). The lowest vibration that adds 0.1 or more is at 58 cm⁻¹ (85% Bi), and adds 1.38. The polar vibrations' mean frequency, weighted by what each adds and taken over inverse squares, is 125 cm⁻¹.", "Optical vibrations at Γ, without the longitudinal shift, run from 44 to 762 cm⁻¹, and number 111. The lowest one's kinetic energy is 78% Bi and 16% O, and the highest one's 99% O. With the field that a long polar wave brings, the polar vibrations reach 760 cm⁻¹ at most, so the highest frequency is still the 762 of one that isn't polar."]}, "run_times": {"this_calculation": ["Our DFT code, PBE DFPT Γ-point phonons, permittivity and Born charges with their ground state (38 atoms, 3×3×3 k-mesh): 5.8 min on 16 vCPUs (AMD EPYC)."]}}